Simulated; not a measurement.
{"what": "The least recoil energy that knocks O off a surface, as in sputtering and in the ion step of plasma atomic layer etching", "surface": "bare bixbyite Y₂O₃(111)", "kick": "It's given to the O atom, along the outward normal.", "series": "Other records change the material, its ending, the modifier, its coverage, the kicked atoms or the angle.", "method": "Born–Oppenheimer molecular dynamics in plane-wave PAW DFT, with r²SCAN in VASP, a cutoff of 400 eV and no dipole correction. It has Γ alone, Gaussian smearing of 0.08 eV, whose free energy it follows, and the PAW files O and Y_sv.", "search": "The kicked atoms are given one common velocity, and the rest start still, at 0 K. Velocity Verlet moves them on VASP's forces, with no thermostat and a time step that keeps each move under about 0.1 Å. As bonds stretch, the electrons are solved again from spin-polarised starts, and a lower state is taken. A trial near the threshold then goes back to about where that state became the lower. The energy that it still gains is added to the outward motion of the kicked atoms and their ligands. A trial ends once the leading atom has turned back, or has come clear, with whatever it carries, by 2.5 Å more than the covalent radii's sum and at least 4 Å, or by 0.8 Å less once it's over the whole slab and pulled by under 0.2 eV/Å. One that does neither in 1.6 ps or 700 steps, or that nears the slab's next image, counts as not leaving. One that is clear counts as leaving if it has energy to spare. That is its kinetic energy along the normal, less the binding that remains and the numerical drift of the total energy, of which a hot molecule, or one with atoms that weren't kicked, is charged only its rise's share. The binding comes from the slab and the fragment calculated apart, each neutral and as it stands. Kicks are tried until one that takes it off and one that doesn't lie within 6%. That assumes that a stronger kick never does less, which can fail where the atom runs into others or can take them with it. Where that seemed likely, a weaker kick was tried too.", "limits": "This is one site and one direction, and counts only the first flight. What leaves is taken to be neutral, and the electrons stay in their lowest state that was found. Their total spin is free to change, which a real flight may be too quick for, and would then cost more. There are no vibrations, which would spread the threshold, and no spin–orbit coupling, which would lower it for a heavy open-shell atom. It isn't the ion energy at which sputtering begins, since an ion passes on only part of its energy, and that has to be turned outwards.", "check_against_measurements": "Three thresholds in r²SCAN were checked against electron-beam damage. A threshold's largest part is the energy to free an atom, which was checked by 24 elements' cohesive energies, without zero-point or spin–orbit terms. In r²SCAN those are a mean of 0.36 eV (6%) off, and the differences between elements 0.51 eV (25%), of which 94% have the right sign. The three thresholds meet the marks that were set beforehand, and those differences miss theirs, of 20%. Neither check has a surface of this sort, so it's unchecked.", "slab": "Y₄₈O₇₂, over 194 Å². The slab was cut from the bulk crystal, with 3 trilayers, of which the lowest is held. Its back is bare and relaxed. Its lattice is r²SCAN+rVV10's, from our DFT code. Its free atoms were relaxed in r²SCAN in VASP, to a largest force of 0.04 eV/Å.", "threshold_in_r²SCAN": {"eV": 9.89, "between_eV": [9.659, 10.19], "found": "where the spare energy vanishes, by interpolation", "the_O_leaves_just_above_it_as": "O", "ratio_to_the_frozen_removal_energy": 1.03}, "the_kicked_atoms": {"about": "In r²SCAN, before the kick. Bonds are judged by distance, up to 1.25 times the covalent radii's sum, but none is counted between a compound's cations, and only one for an H on a non-metal. Bader's charges scatter by about 0.1 e between like atoms.", "kicked_mass_Da": 16.0, "depth_of_the_O_under_the_highest_atom_Å": 0.0, "bonds_to_the_rest_Å": {"O–Y": [2.19, 2.2, 2.21]}, "Bader_charges_e": {"the_kicked_O": -1.43, "mean_of_the_atoms_that_hold_it": {"Y": 2.18}}, "the_slab's_gap_on_these_k_points_eV": 3.63}, "frozen_removal_energy": {"about": "The energy to take the kicked atoms far away with every atom frozen, theirs and the slab's, as single points on the r²SCAN structure. The slab and the free atoms are each neutral, and each the lowest that a few starting spins led to. The other methods start from r²SCAN's electronic states, and only rVV10 has long-range dispersion. Nothing relaxes, so it's more than a desorption energy.", "eV": {"r²SCAN": 9.56, "r²SCAN+rVV10": 9.62, "PBEsol": 9.88, "RPBE": 9.03, "HSE06": 9.27}, "the_methods": "agree that it costs energy", "spread_eV": 0.84, "spread_%_of_r²SCAN's": 8.8, "moments_in_r²SCAN_μB": {"free O": 2, "the slab that is left": 0.0}}, "trials_in_r²SCAN": [{"kick_eV": 9.659, "outcome": "O comes clear, but would fall back", "after_fs": 91, "steps_calculated": 56, "highest_rise_Å": 4.2, "kinetic_energy_along_the_normal_eV": 0.47, "binding_that_remains_eV": 0.76, "spare_eV": -0.26, "gained_by_changes_of_spin_state_eV": 0.03, "drift_of_the_total_energy_%_of_the_kick": -0.3}, {"kick_eV": 10.19, "outcome": "O leaves", "after_fs": 69, "steps_calculated": 53, "highest_rise_Å": 4.06, "kinetic_energy_along_the_normal_eV": 1.2, "binding_that_remains_eV": 0.81, "spare_eV": 0.33, "gained_by_changes_of_spin_state_eV": 0.05, "drift_of_the_total_energy_%_of_the_kick": 0.5}, {"kick_eV": 13.69, "outcome": "O leaves", "after_fs": 42, "steps_calculated": 49, "highest_rise_Å": 3.93, "kinetic_energy_along_the_normal_eV": 4.86, "binding_that_remains_eV": 0.89, "spare_eV": 3.91, "gained_by_changes_of_spin_state_eV": 0.37, "drift_of_the_total_energy_%_of_the_kick": 0.4}], "the_slowest_flight_that_left": {"about": "In r²SCAN, after the kick of 10.19 eV. The rise, the kinetic energy and the pull are along the normal, for the centre of mass of the kicked atoms with any ligands that hung on them, less any that have broken away. Their moment is that within the PAW spheres, which hold only part of it.", "columns": ["fs", "rise_Å", "kinetic_energy_eV", "the_cell's_potential_energy_eV", "pull_back_eV_per_Å", "moment_μB"], "rows": [[4.94, 0.54, 9.1, 1.11, 3.76, 0.0], [10.41, 1.07, 6.68, 3.5, 4.95, 0.0], [15.8, 1.51, 4.57, 5.5, 4.51, 0.0], [23.86, 2.04, 2.83, 7.09, 2.34, 0.72], [33.86, 2.57, 1.98, 7.94, 0.93, 0.99], [43.33, 3.01, 1.64, 8.3, 0.65, 1.06], [55.73, 3.54, 1.37, 8.49, 0.42, 1.13], [69.08, 4.06, 1.2, 8.59, 0.23, 1.18]], "hardest_pull_eV_per_Å": 4.95, "at_a_rise_of_Å": 1.07, "as_O_comes_clear": {"angle_from_the_normal_deg": 13, "kinetic_energy_of_its_sideways_motion_eV": 0.07, "kinetic_energy_of_the_slab_eV": 0.38, "largest_move_of_an_atom_of_the_slab_Å": 0.21}}, "least_energy_of_a_particle_that_could_give_the_kick": {"about": "By the kinematics of one elastic head-on collision, from the r²SCAN threshold. They hold only for one direct hit from behind the atom, as by an electron that has crossed a thin foil, and aren't thresholds for a plasma's ions.", "an_ion_eV": {"He": 15.4, "Ne": 10.0, "Ar": 12.1, "Kr": 18.4, "Xe": 25.5}, "an_electron_keV": 67.6}, "tests_of_the_method": {"The frozen removal energy in r²SCAN on a shifted 2×2 mesh": {"eV": 9.6, "difference_eV": 0.04, "difference_%": 0.4}}, "structure": {"about": "In Å, with atoms counted from 0.", "cell": [[14.966, 0.0, 0.0], [-7.483, 12.961, 0.0], [0.0, 0.0, 22.0]], "symbols": ["O", "O", "O", "O", "O", "O", "O", "O", "O", "O", "O", "O", "Y", "Y", "Y", "Y", "Y", "Y", "Y", "Y", "Y", "Y", "Y", "Y", "Y", "Y", "Y", "Y", "O", "O", "O", "O", "O", "O", "O", "O", "O", "O", "O", "O", "O", "O", "O", "O", "O", "O", "O", "O", "O", "O", "O", "O", "Y", "Y", "Y", "Y", "Y", "Y", "Y", "Y", "Y", "Y", "Y", "Y", "Y", "Y", "Y", "Y", "O", "O", "O", "O", "O", "O", "O", "O", "O", "O", "O", "O", "O", "O", "O", "O", "O", "O", "O", "O", "O", "O", "O", "O", "Y", "Y", "Y", "Y", "Y", "Y", "Y", "Y", "Y", "Y", "Y", "Y", "Y", "Y", "Y", "Y", "O", "O", "O", "O", "O", "O", "O", "O", "O", "O", "O", "O"], "positions": [[1.81, 9.658, 2.001], [-0.028, 6.558, 2.0], [-1.793, 9.699, 2.0], [3.585, 6.307, 2.317], [-3.818, 6.697, 2.316], [0.222, 12.912, 2.317], [2.027, 3.454, 2.459], [9.456, 9.473, 2.458], [10.955, 0.029, 2.457], [7.666, 6.412, 2.45], [9.199, 3.11, 2.449], [5.573, 3.434, 2.451], [3.394, 8.45, 2.894], [7.278, 2.026, 2.811], [-1.866, 5.791, 2.893], [5.596, 5.64, 2.811], [9.565, 5.29, 2.811], [-1.538, 11.675, 2.894], [7.582, 8.562, 3.041], [-0.003, 8.638, 2.75], [3.754, 2.286, 3.041], [11.103, 2.109, 3.04], [-3.504, 8.785, 3.039], [0.318, 2.337, 3.259], [1.874, 11.597, 3.039], [-5.621, 11.512, 3.259], [5.294, 12.068, 3.259], [1.62, 5.534, 3.039], [7.161, 10.858, 3.368], [13.301, 1.325, 3.368], [1.976, 0.774, 3.368], [5.379, 0.816, 3.641], [5.496, 7.889, 3.642], [11.563, 4.25, 3.64], [-3.515, 11.072, 3.805], [3.86, 10.464, 3.806], [-0.355, 4.382, 3.806], [-1.696, 7.598, 4.076], [-0.058, 10.624, 4.076], [1.743, 7.694, 4.076], [9.205, 5.402, 4.982], [7.555, 2.283, 4.982], [5.68, 5.271, 4.982], [10.995, 1.901, 5.219], [3.628, 2.483, 5.219], [7.816, 8.572, 5.22], [2.033, 12.133, 5.368], [2.005, 5.128, 5.368], [-4.048, 8.655, 5.368], [0.29, 2.111, 5.441], [-5.803, 11.648, 5.441], [5.503, 12.157, 5.441], [11.012, 4.162, 5.814], [7.169, 10.668, 5.843], [5.578, 1.338, 5.815], [13.134, 1.413, 5.843], [2.136, 0.875, 5.843], [5.85, 7.456, 5.815], [-0.001, 4.318, 6.032], [7.48, 4.319, 6.026], [3.738, 10.801, 6.032], [-3.746, 10.798, 6.032], [3.949, 4.475, 6.235], [0.305, 10.927, 6.207], [9.38, 7.298, 6.235], [1.824, 7.228, 6.207], [-2.139, 7.761, 6.206], [9.11, 1.183, 6.235], [-0.294, 6.528, 6.617], [-1.686, 9.946, 6.617], [1.97, 9.443, 6.617], [5.44, 9.464, 6.689], [-2.011, 3.513, 6.689], [-3.439, 12.941, 6.688], [3.96, 6.739, 6.828], [11.336, 6.156, 6.827], [7.143, 0.06, 6.828], [5.756, 3.234, 7.074], [7.403, 6.354, 7.074], [9.281, 3.368, 7.073], [1.692, 1.044, 7.973], [7.538, 10.968, 7.973], [13.211, 0.944, 7.973], [-3.971, 10.529, 8.257], [3.617, 11.131, 8.258], [0.344, 4.258, 8.258], [9.579, 7.82, 8.407], [9.463, 0.75, 8.407], [3.398, 4.386, 8.407], [0.315, 10.74, 8.702], [1.658, 7.312, 8.703], [-1.983, 7.864, 8.703], [-3.983, 12.813, 9.023], [-0.324, 6.303, 8.803], [5.602, 9.999, 9.023], [-1.866, 10.084, 8.802], [2.18, 9.529, 8.802], [-1.628, 3.105, 9.023], [7.379, 0.074, 9.008], [7.48, 12.959, 9.303], [11.206, 6.353, 9.008], [3.855, 6.528, 9.008], [11.564, 0.189, 9.164], [7.682, 6.608, 9.246], [1.861, 2.847, 9.164], [9.362, 2.999, 9.245], [5.396, 3.349, 9.246], [9.015, 9.92, 9.164], [7.294, 2.223, 9.613], [5.758, 5.527, 9.613], [9.388, 5.205, 9.612], [-2.036, 5.184, 9.605], [-1.978, 12.127, 9.605], [4.005, 8.606, 9.605], [11.372, 2.33, 9.75], [3.811, 1.942, 9.75], [7.256, 8.684, 9.75], [5.668, 11.942, 10.061], [0.021, 2.076, 10.06], [-5.698, 11.899, 10.061]], "held_atoms": [0, 1, 2, 3, 4, 5, 6, 7, 8, 9, 10, 11, 12, 13, 14, 15, 16, 17, 18, 19, 20, 21, 22, 23, 24, 25, 26, 27, 28, 29, 30, 31, 32, 33, 34, 35, 36, 37, 38, 39], "kicked_atoms": [117], "direction_of_the_kick": [0, 0, 1], "moves_of_over_0.2_Å_by_the_end_of_the_trial_at_10.19_eV": {"Y 102": [-0.11, 0.05, 0.18], "O 117": [-0.28, 0.28, 4.06]}}, "run_times": ["r²SCAN relaxation in VASP (120 atoms): 1,706 s on 32 vCPUs (AMD EPYC).", "single point in VASP (r²SCAN), 7 runs (119 to 120 atoms): 182 to 4,976 s each on 32 vCPUs (AMD EPYC, Intel Xeon).", "single points of a free atom or molecule in VASP, in several spin states (r²SCAN) (1 atoms): 37 s on 16 vCPUs (AMD EPYC).", "a leg of a r²SCAN trajectory in VASP, 13 runs (120 atoms): 2,569 to 7,660 s each on 32 vCPUs (AMD EPYC, Intel Xeon).", "single points in VASP (r²SCAN, r²SCAN+rVV10, PBEsol, RPBE), 2 runs (119 to 120 atoms): 375 to 989 s each on 32 vCPUs (AMD EPYC, Intel Xeon).", "single points of a free atom or molecule in VASP, in several spin states (r²SCAN, r²SCAN+rVV10, PBEsol, RPBE) (1 atoms): 45 s on 16 vCPUs (AMD EPYC).", "r²SCAN single point in VASP, with Bader's charges by critic2 (120 atoms): 306 s on 32 vCPUs (Intel Xeon).", "single points in VASP (r²SCAN, HSE06), 2 runs (119 to 120 atoms): 1,606 to 5,250 s each on 32 vCPUs (AMD EPYC, Intel Xeon).", "single points of a free atom or molecule in VASP, in several spin states (r²SCAN, HSE06) (1 atoms): 55 s on 16 vCPUs (AMD EPYC)."]}